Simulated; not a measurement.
{"formula": "Ba2ZnN2", "space_group": "I4/mmm", "property": "point defect", "of": {"defect": "K on Ba's site"}, "method": {"name": "HSE06 supercell at one k-point, with the atoms held where r²SCAN left them after a search in PBEsol, and corrected for its size", "program": "VASP 6.6.1, with our DFT code for the band gap and the permittivities, and pydefect 0.10.1 for the correction"}, "notes": ["Charges from +3 to −1 were calculated, in a supercell of 60 atoms whose images lie 11.8 Å apart. There, at one mean-value k-point, away from Γ, VASP relaxed 18 defect structures with PBEsol, and then, with r²SCAN, the best at each charge that the defect held. A relaxation stops, often at its first step in the second functional, once it is predicted to gain under 4 meV more in the first or 8 meV in the second, and that gain is counted. One that runs out of steps may have up to 50 meV left. The size correction (after Kumagai and Oba) uses a static permittivity of 23 to 32 by axis.", "Each charge's spin was chosen at a k-point that splits degenerate levels, and in PBEsol unless another came close there, so a higher one may be the true one. Only the nearest neighbours are listed, so longer bonds may be left out."], "caution": "Some of these results are doubtful; see the notes after them.", "structure": {"cell": {"a": 4.175, "c": 12.904}, "sites": [["Ba", "4e", 0, 0, 0.3444], ["Zn", "2a", 0, 0, 0], ["N", "4e", 0, 0, 0.1409]], "relaxed_in": "r²SCAN", "starting_structure": "a measured one from the Crystallography Open Database"}, "values": {"host_band_gap_eV": 1.28, "stable_charges": [1, -1], "transition_levels": [{"charges": "+1/-1", "above_valence_band_eV": 0.12, "below_conduction_band_eV": 1.15}]}, "ground_state": {"method": "r²SCAN", "program": "our DFT code", "energy_above_hull_meV_per_atom": 0, "magnetic_order": "none"}, "notes_on_the_results": {"notes": ["VASP then ran HSE06 on four of the defect's structures and on the perfect cell, with the atoms held. Those are the states that were stable in r²SCAN or might become so, and the hybrid hasn't tested any other charge. The valence-band top is the perfect cell's highest level, moved by r²SCAN's step from its k-point to the true top, and the gap of 1.3 eV is HSE06's by our DFT code.", "As the Fermi level rises through the gap, the defect's charge goes from +1 to −1. (+1/−1) lies 0.12 eV above the valence-band top and 1.15 eV below the conduction-band bottom. It takes more than one electron at once (negative U), and there the charge 0 lies 0.11 eV higher by a hydrogen-like estimate.", "Counting from the valence-band top, the study from r²SCAN's energies, in the same gap, has (+2/−1) at 0.05 eV. Not all of that study's levels are settled.", "At a charge of −1, it has 5 N at 2.86 to 3.09 Å, where Ba had 5 N at 2.63 to 2.96 Å. At a charge of +1, with two unpaired electrons and 73% of the atoms' spin on two N, it has 4 N at 2.49 to 3.10 Å, where Ba had 5 N at 2.63 to 2.96 Å (of which 1 N is now 3.61 Å away), and lies 0.6 Å off the site, and one N atom has moved 3.4 Å off its site, and two N have formed a bond of 1.24 Å.", "At a charge of +2, HSE06 leaves a force of 0.9 eV/Å, net of any in the perfect cell, on an atom of a localised state that misses being stable by 0.07 eV, so that state might gain up to some tenths of an eV by relaxing.", "The remaining notes are on the crystal's structure and ground state.", "At its size, the gap in r²SCAN is typically 20 to 40% too narrow, by our tests, and can be under half the real one."], "on_the_method": {"known_error": "Only two deep acceptors' levels were checked, which were 0.06 and 0.13 eV deeper than measured."}}, "run_times": {"this_property": ["Our DFT code, r²SCAN single point (5 atoms, 100 k-points): 3 s on 4 vCPUs (Intel Xeon 6975P-C).", "Our DFT code, HSE06 single point with band energies (5 atoms, 147 k-points, bands at 1 k-point): 31 s on 16 vCPUs (AMD EPYC).", "Our DFT code, r²SCAN single point with band energies (5 atoms, 147 k-points, bands at 4 k-points): 6 s on 4 vCPUs (AMD EPYC).", "Our DFT code, r²SCAN DFPT Γ-point phonons, permittivity and Born charges with their ground state (5 atoms, 400 k-points, further k-points of its own for the field's response): 21 s on 16 vCPUs (AMD EPYC).", "pydefect, finite-size charge corrections, 24 runs: 2 to 3 s each on 4 vCPUs (AMD EPYC), summing to 61 s.", "Its runs, timed or not, include those on the perfect crystal, and the semilocal search for the defect's structures."]}}